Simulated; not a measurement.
{"material": "amorphous Zr₉₀Ba₁₀ oxynitride with 40% N", "nominal_atomic_percent": {"Ba": 3.87, "N": 24.52, "O": 36.77, "Zr": 34.84}, "how_its_cells_were_made": "The learned potential PET-MAD-S 1.6 cooled 6 melts of about 98 atoms (starting temperature 3900 to 4500 K) at 86 to 260 K/ps, with its pressure corrected to DFT's, to 45% of their starting temperature, and then to 300 K in a few ps. VASP, in r²SCAN+rVV10 without spin, then relaxed each glass's atoms and volume at 0 K. Springs kept the hot anions from pairing. So fast a quench leaves more disorder than a real glass has, and the composition may really crystallise or unmix.", "cell": "Number 3 of 6. One cell's values scatter about the glass's.", "atoms_in_the_cell": {"Ba": 4, "N": 24, "O": 36, "Zr": 34}, "structure": {"method": "A learned potential's quench, last relaxed in r²SCAN+rVV10 by our DFT code.", "cubic_cell_side_angstrom": 11.055, "positions_angstrom": {"Ba": [[2.41, 8.75, 7.32], [1.01, 8.25, 3.7], [9.44, 2.56, 7.64], [5.14, 10.92, 9.04]], "N": [[5.36, 7.97, 2.99], [3.68, 7.69, 5.23], [6.85, 8.83, 5.38], [2.37, 2.16, 4.25], [8.68, 7.44, 7.69], [5.93, 4.58, 7.15], [3.84, 2.19, 7.08], [9.25, 1.08, 3.77], [5.53, 10.04, 0.56], [0.67, 10.9, 3.23], [8.29, 6.7, 10.31], [7.68, 4.16, 0.92], [10.88, 9.4, 8.98], [0.5, 0.63, 6.48], [9.69, 1.28, 0.93], [2.63, 5.65, 10.52], [3.29, 5.64, 7.89], [5.7, 5.04, 9.96], [6.1, 0.18, 4.04], [5.03, 2.31, 9.9], [1.9, 1.0, 0.32], [10.3, 3.91, 1.62], [4.1, 1.76, 1.89], [5.73, 7.4, 8.03]], "O": [[1.94, 3.55, 1.03], [10.79, 9.92, 0.47], [5.34, 7.41, 0.18], [2.26, 9.64, 1.19], [10.86, 1.05, 9.55], [2.86, 7.11, 2.03], [0.13, 6.39, 8.02], [0.01, 6.46, 2.31], [9.11, 6.59, 4.41], [3.91, 10.2, 2.97], [7.57, 7.16, 1.75], [11.04, 3.42, 4.51], [3.73, 4.85, 5.07], [2.23, 4.91, 3.2], [2.47, 0.0, 8.75], [8.5, 10.56, 6.83], [7.01, 1.72, 1.26], [10.92, 8.49, 6.04], [6.2, 5.94, 4.68], [10.85, 3.82, 9.85], [5.45, 3.04, 4.32], [0.05, 6.26, 10.65], [8.6, 4.92, 6.63], [7.74, 9.51, 9.43], [4.6, 10.55, 6.33], [2.43, 3.09, 9.27], [3.12, 8.59, 9.93], [8.3, 10.01, 0.93], [4.85, 4.92, 2.15], [8.73, 9.4, 3.53], [7.02, 1.98, 6.12], [0.49, 5.82, 5.14], [1.07, 3.59, 7.15], [8.41, 4.01, 3.81], [8.27, 4.07, 9.36], [7.92, 1.29, 9.55]], "Zr": [[8.66, 2.65, 2.22], [0.34, 1.38, 4.56], [1.98, 1.67, 7.73], [4.1, 8.74, 1.31], [1.39, 5.01, 9.01], [0.22, 2.36, 0.18], [4.1, 6.41, 3.54], [9.85, 10.67, 2.26], [3.34, 2.45, 0.07], [7.17, 8.59, 0.17], [1.57, 5.6, 1.27], [1.76, 4.24, 5.34], [10.43, 10.07, 7.1], [7.0, 4.12, 5.34], [5.71, 0.44, 2.01], [2.41, 0.37, 2.3], [3.74, 3.34, 3.21], [9.93, 6.52, 6.31], [7.25, 5.7, 8.51], [10.26, 5.03, 3.49], [7.93, 10.85, 4.8], [7.42, 7.6, 3.75], [9.38, 4.95, 10.97], [9.27, 10.98, 10.29], [1.46, 10.17, 10.41], [4.46, 3.72, 8.39], [6.94, 2.81, 10.47], [7.23, 8.74, 7.43], [6.29, 5.62, 0.9], [4.74, 6.25, 6.49], [5.16, 1.45, 5.63], [4.94, 9.34, 4.65], [4.13, 6.7, 9.67], [10.06, 7.53, 9.39]]}}, "density": {"method": "The volume that VASP's r²SCAN+rVV10 gave after the learned potential's quench.", "known_error": "It was 4% from the measured density (root mean square) in 45 oxide glasses and dense films.", "g_per_cm3": 5.61}, "thermal_conductivity": {"method": "Calculated by the harmonic theory of Allen and Feldman, in r²SCAN+rVV10 without spin, by our plane-wave PAW DFT code. That relaxed the cell's atoms again at its volume, to 0.003 eV/Å, and found its force constants by perturbation theory, at 500 eV and Γ. They were interpolated to 4×4×4 wavevectors, with the long-ranged forces of the Born charges. A mode's diffusivity sums its couplings to the others by the heat flux, and we gave that sum's delta function a Gaussian's standard deviation of 1.1 meV, which is four spacings of the lower half of the modes. The modes have Bose–Einstein statistics, and the structure is frozen at every temperature. Anharmonicity, the long free paths of sound waves, any electrons' heat and a film's interfaces are left out.", "known_error": "It usually reads low, and it failed its check on films. For about 55 bulk oxide glasses at room temperature, it gave a median 0.8 of the measured value, and 0.65 to 1.1 for eight in ten. About a quarter of those were measured as diffusivities, which we multiplied by our own heat capacities. For 19 oxide and nitride films the median was 0.8 too, but that range was 0.5 to 1.6, and it predicted the changes between one laboratory's films no better than assuming none. In–Zn and In–Ga–Zn oxides read 0.45 to 0.75, and no oxide of Hf or Zr could be checked. Other temperatures are nearly unchecked, and the cold values can be much lower still, as Si₃N₄'s was at 100 K.", "at_300_k_w_per_m_k": 0.892, "along_x_y_and_z_at_300_k_w_per_m_k": [0.852, 0.921, 0.903], "by_temperature_w_per_m_k": {"100 K": 0.456, "150 K": 0.631, "200 K": 0.752, "250 K": 0.835, "300 K": 0.892, "400 K": 0.962, "500 K": 0.999, "600 K": 1.02}}, "dielectric_response": {"method": "Perturbation theory in r²SCAN+rVV10 by our DFT code, on a shifted 2×2×2 mesh, with the ions' part from the harmonic modes at Γ. One soft mode can dominate that part in a cell.", "known_error": "These weren't themselves checked against measurements. In 356 oxide cells both constants were a median 2% above those of a method in VASP, whose static constant erred by about 25% against measured oxides. That one was 1.6 to 1.8 times too high for five of nine films with much La or Zr, and only 0.4 to 0.6 of the four highest measured constants, those of Nb₂O₅, SrTa₂O₆, LaLuO₃ and a bismuth borate.", "electronic_dielectric_constant": 5.89, "static_dielectric_constant": 31.7, "mean_born_charges_e": {"Ba": 2.91, "N": -3.41, "O": -2.77, "Zr": 5.0}}, "notes_on_the_results": {"remarks": ["1 of the 6 melts showed Bragg peaks at first, and ended amorphous only when cooled again, faster."]}, "run_times": ["r²SCAN+rVV10 relaxation, perturbation theory with a field and Allen–Feldman sums in our DFT code (98 atoms): 622 s on 16 vCPUs (AMD EPYC)."]}